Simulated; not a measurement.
{"property": "hyperfine couplings of a paramagnetic defect, as ESR and ENDOR would see them", "host": "polar orthorhombic HfO₂", "formula": "HfO2", "defect": "an interstitial O next to an interstitial O", "symbol": "O_i–O_i", "charge": -1, "spin_S": "1/2", "method": "Every coupling is calculated by DFT, and not measured, in the plane-wave PAW program VASP 6.6.1 (a patched build), with the tensors as in Szász, Hornos, Marsman and Gali (Phys. Rev. B 88, 075202). Each is under its method's name: the screened hybrid HSE06; DD-PBE0, an unscreened hybrid with a share of 1/ε∞ = 0.212 of exact exchange (with ε∞ from r²SCAN in our DFT code); the meta-GGA r²SCAN; or the GGA PBEsol. With less exact exchange a trapped carrier tends to spread further. The cell has 144 sites, on r²SCAN's lattice from our DFT code, with the Γ point alone, a cutoff of 400 eV and the PAW files Hf_sv and O. The starting structure and the spin came from an earlier search over sites, shapes and spins, in r²SCAN and HSE06 in our DFT code. HSE06 relaxed it at that spin, aiming at forces under 0.05 eV/Å. Each method was then made self-consistent at that one structure and spin, from HSE06's orbitals. The contact term includes VASP's perturbative term for the core's polarisation at O, which VASP finds with a GGA's potential in every method. It leaves out the frozen core's polarisation at Hf. No quadrupole coupling is given for Hf, as the field gradient there depends too much on the PAW file or on spin–orbit coupling. The calculation is scalar-relativistic, with no spin–orbit coupling, and so has no g shift and no orbital term. It has no vibrations either. Nuclear spins, moments and abundances are from EasySpin's table, after Stone (IAEA INDC(NDS)-0658 and 0650).", "lab_check": "For nuclei other than transition-metal guests' own, the method passed its check against 73 measured couplings of 45 centres: HSE06's median error in a coupling's size was 7%, with 65 within 30%. DD-PBE0's was 7%, r²SCAN's 10% and PBEsol's 19%. HSE06's median error in 16 measured quadrupole couplings' sizes was 8%, and 58 of 71 centres had the point group of their source's model. Signs weren't checked, and many of the measured values were read from abstracts or from others' tables. Another 8 measured centres have no finished calculation.", "known_error": "In tests in HSE06 on a few centres, the largest coupling of the atom with the most spin changed by up to 7% in a cell twice as large (5 centres, in SiC, AlN, Si₃N₄ and HfO₂), by up to 3% with a higher cutoff and finer grids (9 centres), and by under 1% when relaxed further (10). In the first two of those tests, weaker couplings changed by up to 11% and 6%. All of those were at the Γ point. For five more centres in smaller cells of InGaZnO₄, In₂O₃ and ZnO, three of them at a mean-value point, the higher cutoff and finer grids changed none by over 4%. In narrower gaps the spin reaches further, and the errors are larger: for Se⁺ in Si, in PBEsol, 512 sites on a mesh changed the nearest Si's coupling by about 20%, and a weaker one by over a factor of two. Each PAW file was tested on a few small radicals or free ions, against all-electron X2C in PySCF in the same functional, with the coupling's operator by our own code. Each isotope below has VASP's error in a for the worst test with s-like spin, and for the worst with pure p or d spin, whose a comes from polarisation alone, where there was such a test. Those errors are percentages of the all-electron HSE06 value, and a positive one lies on the side away from zero. With p or d spin, much of r²SCAN's and PBEsol's difference from HSE06 in a is this error in the core's treatment, so b and the atoms' spins compare the functionals more fairly. The field gradients weren't tested in that way. Quadrupole couplings of B, Zn, Ga, Ge and In may be somewhat off. Searching 61 defects again, with three times the random moves, found a lower state at 7 of their 183 stable charges (4%).", "definitions": "Couplings are for H = S·A·I, with the state's whole spin S, and include the sign of the isotope's magnetic moment. The isotropic part a is the contact term. The axial part b is half of the dipolar principal value of largest size, so an axial tensor has a + 2b along its axis and a − b across it. At g = 2, 28.0 MHz splits a line by 1 mT. Vzz is the electric field gradient's principal value of largest size, and η is |Vxx − Vyy|/|Vzz|. In the methods other than HSE06, b and Vzz are from the principal values whose axes lie nearest to HSE06's. An atom's spin is the net spin, in electrons, of all the space that is nearer to it than to any other atom, so a vacancy's is shared among its neighbours. The parts by angular momentum are those within its PAW sphere, which misses much of a diffuse orbital and can take in some of a neighbour's. Places are in Å from the defect's middle. They and the axes are in the Cartesian frame of the primitive cell below. A small v is a vacancy.", "notes": ["In the search this charge was never the lowest, at any Fermi level in the gap, so it would be seen only out of equilibrium, as after light or irradiation.", "In the search for starts this host's cell held electrons even around isovalent Zr, so a weakly held electron may be partly the host's own."], "structure_in_HSE06": {"in_words": "One O lies between the sites, with 4 O at 2.01 to 2.54 Å and 3 Hf at 2.05 to 2.29 Å. One O lies 0.77 Å from a 3-fold site of O, with 1 O at 1.43 Å and 3 Hf at 2.08 to 2.69 Å. Those two atoms are 2.74 Å apart. Of the host's other atoms, these have drawn together: Hf–O from 3.25 to 2.47 Å. Of the host's other atoms, these have drawn apart: Hf–O from 2.14 to 2.85 Å and Hf–O from 2.14 to 2.93 Å.", "atoms_as_element_x_y_z_spin": ["O -1.24 0.42 0.65 0.00", "O 1.29 -0.59 0.95 0.37", "O -1.38 -0.04 -0.70 0.00", "O 1.33 0.21 -0.89 0.55", "Hf 0.66 1.35 0.72 -0.01", "Hf 3.17 -1.42 0.70 -0.01", "Hf -2.16 -1.44 0.69 0.00", "Hf 0.91 -1.33 3.08 0.02", "O 2.82 -0.53 2.78 0.02", "O 0.08 0.50 2.78 0.01", "O -2.63 -0.46 2.57 0.00", "O 1.98 -2.86 1.86 0.01", "O -0.53 2.54 -0.73 0.00", "O -0.64 2.74 1.84 0.00", "Hf -1.75 1.31 3.14 0.00", "O 2.11 -2.58 -0.70 0.00", "O -0.71 -2.38 1.86 0.00", "O -3.89 -0.42 -0.05 0.00", "O 3.93 0.31 -0.03 0.00"]}, "spin_on_all_atoms_by_element": {"HSE06": {"Hf": -0.01, "O": 1.01}, "DD-PBE0": {"Hf": -0.01, "O": 1.01}, "r²SCAN": {"Hf": -0.01, "O": 1.01}, "PBEsol": {"Hf": 0.0, "O": 0.99}}, "isotopes": {"¹⁷O": {"I": "5/2", "γ/2π_MHz/T": -5.774, "Q_barn": -0.0256, "natural_abundance_percent": 0.038, "tests_on_radicals": {"with s-like spin": {"all_electron_a_in_HSE06_MHz": -275, "VASP's_error_percent": {"HSE06": 3, "r²SCAN": 15, "PBEsol": 6}}, "with pure p spin": {"all_electron_a_in_HSE06_MHz": -58.8, "VASP's_error_percent": {"HSE06": 5, "r²SCAN": 69, "PBEsol": 19}}, "VASP's_error_in_b_in_HSE06_percent": 2}}, "¹⁷⁷Hf": {"I": "7/2", "γ/2π_MHz/T": 1.728, "Q_barn": 3.37, "natural_abundance_percent": 18.6, "tests_on_radicals": {"with pure d spin": "none", "with s-like spin": {"all_electron_a_in_HSE06_MHz": 511, "VASP's_error_percent": {"HSE06": 10, "r²SCAN": 10, "PBEsol": 12}}, "VASP's_error_in_b_in_HSE06_percent": -7}}}, "about_the_shells": "No symmetry was imposed on the runs. The approximate point group has those of the crystal's operations that keep the nearby atoms within 0.07 Å (0.2 Å in a flexible network, if its bonds match), and the main spins and their couplings within 15%, in HSE06 or on a mesh if one was run. Spins and tensors are averaged over it, since the supercell and its k-point often have less symmetry than the defect. Where they split like nuclei by more than that, the group found is too low. A shell is the nuclei of one element that lie about as far from the defect's middle and whose principal values match within about 5% of the largest, by symmetry or by chance. Its values are their mean, and its place, neighbours and axis are those of one of them. Only the defect's own atoms, those with the most spin and the most strongly coupled are given, and none that lies nearly as close to the defect's image in the next cell. The values are for one frozen structure, whose spin can be gathered on fewer atoms than ESR finds. A real centre that hops or tunnels between like distortions shows their average, and one on another of the host's sites may differ.", "approximate_point_group": "C1", "shells": [{"nucleus": "¹⁷O", "count": 1, "role": "the defect's own and the one with the most spin in HSE06", "place_Å": "1.33 0.21 -0.89", "neighbours": "1 O at 2.01 Å and 3 Hf at 2.05 to 2.47 Å", "spin_on_each_atom": {"HSE06": 0.551, "DD-PBE0": 0.541, "r²SCAN": 0.517, "PBEsol": 0.468}, "spin_in_its_sphere_in_HSE06": {"s": 0.011, "p": 0.475}, "isotropic_a_MHz": {"HSE06": -62.9, "DD-PBE0": -58.8, "r²SCAN": -88.1, "PBEsol": -39.9}, "core's_part_of_a_in_HSE06_MHz": 78.2, "axial_b_MHz": {"HSE06": -90.7, "DD-PBE0": -89.1, "r²SCAN": -85.5, "PBEsol": -75.0}, "principal_values_in_HSE06_MHz": [-244, 28.5, 27.2], "axis_of_b_in_HSE06": "0.09 -0.53 0.85", "quadrupole_coupling_eQVzz/h_MHz": {"HSE06": -8.23, "DD-PBE0": -8.05, "r²SCAN": -7.51, "PBEsol": -6.48}, "η_in_HSE06": 0.24}, {"nucleus": "¹⁷O", "count": 1, "role": "the defect's own", "place_Å": "1.29 -0.59 0.95", "from_the_nearest_atom_with_the_most_spin_Å": 2.01, "neighbours": "1 O at 2.01 Å and 3 Hf at 2.05 to 2.29 Å", "spin_on_each_atom": {"HSE06": 0.368, "DD-PBE0": 0.368, "r²SCAN": 0.364, "PBEsol": 0.354}, "spin_in_its_sphere_in_HSE06": {"s": 0.013, "p": 0.319}, "isotropic_a_MHz": {"HSE06": -87.4, "DD-PBE0": -83.2, "r²SCAN": -99.7, "PBEsol": -64.1}, "core's_part_of_a_in_HSE06_MHz": 52.1, "axial_b_MHz": {"HSE06": -61.3, "DD-PBE0": -61.2, "r²SCAN": -60.6, "PBEsol": -56.7}, "principal_values_in_HSE06_MHz": [-210, -26.3, -25.8], "axis_of_b_in_HSE06": "0.05 -0.17 0.98", "quadrupole_coupling_eQVzz/h_MHz": {"HSE06": -6.05, "DD-PBE0": -6.04, "r²SCAN": -5.81, "PBEsol": -5.61}, "η_in_HSE06": 0.43}, {"nucleus": "¹⁷O", "count": 1, "role": "the defect's own", "place_Å": "-1.24 0.42 0.65", "from_the_nearest_atom_with_the_most_spin_Å": 3.0, "neighbours": "1 O at 1.43 Å and 3 Hf at 2.08 to 2.69 Å", "spin_on_each_atom": {"HSE06": 0.0, "DD-PBE0": 0.0, "r²SCAN": 0.0, "PBEsol": 0.002}, "isotropic_a_MHz": {"HSE06": 0.07, "DD-PBE0": 0.03, "r²SCAN": -0.09, "PBEsol": -0.36}, "core's_part_of_a_in_HSE06_MHz": 0.05, "axial_b_MHz": {"HSE06": -0.36, "DD-PBE0": -0.37, "r²SCAN": -0.42, "PBEsol": -0.61}, "principal_values_in_HSE06_MHz": [-0.66, 0.48, 0.38], "axis_of_b_in_HSE06": "0.92 -0.30 -0.25", "quadrupole_coupling_eQVzz/h_MHz": {"HSE06": -17.5, "DD-PBE0": -17.4, "r²SCAN": -17.4, "PBEsol": -16.6}, "η_in_HSE06": 0.26}, {"nucleus": "¹⁷⁷Hf", "count": 1, "place_Å": "0.66 1.35 0.72", "from_the_nearest_atom_with_the_most_spin_Å": 2.08, "neighbours": "9 O at 2.03 to 2.85 Å", "spin_on_each_atom": {"HSE06": -0.014, "DD-PBE0": -0.013, "r²SCAN": -0.012, "PBEsol": -0.009}, "spin_in_its_sphere_in_HSE06": {"s": -0.001, "p": -0.001, "d": -0.014}, "isotropic_a_MHz": {"HSE06": -25.5, "DD-PBE0": -24.5, "r²SCAN": -24.2, "PBEsol": -19.9}, "axial_b_MHz": {"HSE06": 0.89, "DD-PBE0": 0.88, "r²SCAN": 0.88, "PBEsol": 0.87}, "principal_values_in_HSE06_MHz": [-26.7, -26.0, -23.7], "axis_of_b_in_HSE06": "0.67 0.46 -0.58"}, {"nucleus": "¹⁷O", "count": 1, "place_Å": "-0.14 0.24 -2.93", "from_the_nearest_atom_with_the_most_spin_Å": 2.51, "neighbours": "3 Hf at 2.04 to 2.17 Å", "spin_on_each_atom": {"HSE06": 0.03, "DD-PBE0": 0.032, "r²SCAN": 0.038, "PBEsol": 0.046}, "spin_in_its_sphere_in_HSE06": {"s": 0.001, "p": 0.027}, "isotropic_a_MHz": {"HSE06": -6.78, "DD-PBE0": -6.5, "r²SCAN": -8.66, "PBEsol": -5.37}, "core's_part_of_a_in_HSE06_MHz": 4.54, "axial_b_MHz": {"HSE06": -5.61, "DD-PBE0": -5.79, "r²SCAN": -6.8, "PBEsol": -7.52}, "principal_values_in_HSE06_MHz": [-18.0, -1.2, -1.14], "axis_of_b_in_HSE06": "0.61 0.24 0.76", "quadrupole_coupling_eQVzz/h_MHz": {"HSE06": 1.89, "DD-PBE0": 1.83, "r²SCAN": 1.65, "PBEsol": 1.41}, "η_in_HSE06": 0.58}, {"nucleus": "¹⁷⁷Hf", "count": 1, "place_Å": "0.91 -1.33 3.08", "from_the_nearest_atom_with_the_most_spin_Å": 4.29, "neighbours": "8 O at 2.03 to 2.29 Å", "spin_on_each_atom": {"HSE06": 0.016, "DD-PBE0": 0.017, "r²SCAN": 0.017, "PBEsol": 0.019}, "spin_in_its_sphere_in_HSE06": {"p": 0.002, "d": 0.013}, "isotropic_a_MHz": {"HSE06": 8.71, "DD-PBE0": 8.61, "r²SCAN": 7.44, "PBEsol": 6.31}, "axial_b_MHz": {"HSE06": 3.86, "DD-PBE0": 3.91, "r²SCAN": 3.75, "PBEsol": 3.94}, "principal_values_in_HSE06_MHz": [16.4, 4.88, 4.81], "axis_of_b_in_HSE06": "-0.08 -0.28 0.96"}, {"nucleus": "¹⁷⁷Hf", "count": 1, "place_Å": "0.79 -1.38 -2.06", "from_the_nearest_atom_with_the_most_spin_Å": 2.05, "neighbours": "7 O at 2.05 to 2.24 Å", "spin_on_each_atom": {"HSE06": -0.009, "DD-PBE0": -0.008, "r²SCAN": -0.009, "PBEsol": -0.006}, "spin_in_its_sphere_in_HSE06": {"p": -0.001, "d": -0.009}, "isotropic_a_MHz": {"HSE06": -12.6, "DD-PBE0": -11.9, "r²SCAN": -12.1, "PBEsol": -8.63}, "axial_b_MHz": {"HSE06": -0.45, "DD-PBE0": -0.43, "r²SCAN": -0.42, "PBEsol": -0.31}, "principal_values_in_HSE06_MHz": [-13.5, -12.2, -12.1], "axis_of_b_in_HSE06": "0.13 0.65 0.75"}, {"nucleus": "¹⁷O", "count": 1, "place_Å": "2.82 -0.53 2.78", "from_the_nearest_atom_with_the_most_spin_Å": 4.03, "neighbours": "3 Hf at 2.03 to 2.29 Å", "spin_on_each_atom": {"HSE06": 0.025, "DD-PBE0": 0.026, "r²SCAN": 0.032, "PBEsol": 0.042}, "spin_in_its_sphere_in_HSE06": {"s": 0.001, "p": 0.021}, "isotropic_a_MHz": {"HSE06": -4.23, "DD-PBE0": -4.07, "r²SCAN": -6.07, "PBEsol": -3.37}, "core's_part_of_a_in_HSE06_MHz": 3.61, "axial_b_MHz": {"HSE06": -4.55, "DD-PBE0": -4.77, "r²SCAN": -5.7, "PBEsol": -6.83}, "principal_values_in_HSE06_MHz": [-13.3, 0.36, 0.28], "axis_of_b_in_HSE06": "0.54 -0.06 0.84", "quadrupole_coupling_eQVzz/h_MHz": {"HSE06": 1.99, "DD-PBE0": 1.95, "r²SCAN": 1.81, "PBEsol": 1.65}, "η_in_HSE06": 0.29}], "agreement_between_methods": {"about": "Each is against HSE06. The overlap is 1 − Σ|s − s′|/Σ(|s| + |s′|) over all atoms, and is 1 where their spins are the same. The counts and the mean are over the shells above that have a principal value of 5 MHz or more in HSE06, and the mean is of the changes' sizes, in the principal value whose axis lies nearest to that of HSE06's largest. DD-PBE0 has nearly HSE06's share of exact exchange in this host, so their agreement is little test.", "DD-PBE0": {"overlap_of_the_atoms'_spins": 0.99, "shells_with_the_same_sign_of_a": "7 of 7", "same_strongest_shell": true, "mean_change_in_the_largest_principal_value_percent": 3}, "r²SCAN": {"overlap_of_the_atoms'_spins": 0.96, "shells_with_the_same_sign_of_a": "7 of 7", "same_strongest_shell": true, "mean_change_in_the_largest_principal_value_percent": 12}, "PBEsol": {"overlap_of_the_atoms'_spins": 0.91, "shells_with_the_same_sign_of_a": "7 of 7", "same_strongest_shell": true, "mean_change_in_the_largest_principal_value_percent": 21}}, "host_crystal": {"space_group": "Pca2_1", "primitive_cell_Å": ["0.0000 5.0301 0.0000", "0.0000 0.0000 5.0588", "5.2461 0.0000 0.0000"], "supercell_matrix": [[-2, 1, -1], [1, -2, -1], [-1, -2, 1]], "nearest_image_Å": 12.4}, "run_times": ["a rough start in PBEsol or PBEsol+U, an HSE06 relaxation, and the couplings in HSE06 and then in the three other methods, in VASP (146 atoms): 8,105 s on 16 vCPUs (AMD EPYC)."]}